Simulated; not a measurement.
{"formula": "ZnBeS2", "space_group": "I-42d", "property": "lattice thermal conductivity", "of": {"temperature_K": 300}, "method": {"name": "the phonons' Boltzmann equation with three-phonon, four-phonon and isotope scattering, and wave-like tunnelling between branches, on forces from r²SCAN", "program": "The DFT code, phono3py 4.13 and FourPhonon 1.3, with our own scripts for the force constants", "known_error": "In our test of r²SCAN near 300 K on 44 crystals that are bonded in three dimensions, it lay typically 13% above single crystals' measured values and 50% above polycrystals', and one in ten was off by a factor of 2."}, "notes": ["Zn and Be are ordered here on sites with like surroundings, over which a real sample may mix them at random. The conductivity is the ordered model's. Scattering by disorder is left out, so the disordered alloy's may be several times lower, above all where it mixes unlike masses.", "The conductivity is a mean over directions, for the perfect lattice as it is at 0 K, whether or not that survives to this temperature.", "The force constants were fitted to the forces in 140 randomly displaced supercells, with Born charges found by perturbation theory with r²SCAN.", "The strongest bonds set the cubic forces' share, which says little of a loosely held atom.", "The carriers' medians are weighted by the heat that each mode carries, and that of the free path needn't be the product of the other two. These medians follow whichever modes still carry the heat, so more scattering can raise them.", "Branches are counted from the lowest at each wavevector.", "The phonons' mesh has 1,210 wavevectors, and a listed mode's share of the heat is that of all its equivalent wavevectors together. The modes nearest Γ also stand for the longer waves that the mesh misses, so their shares, and those of the lowest frequencies, depend on the mesh.", "Tunnelling between branches is in the conductivity, and is left out of the shares of the heat and of the medians.", "The grains' walls are taken to scatter every phonon. The values by axis within one grain have the bulk crystal's tunnelling.", "Wavevectors q are in the reciprocal axes of the conventional cell.", "The remaining notes are on the crystal's structure and ground state.", "The gap in r²SCAN is typically 20 to 30% too narrow, by our tests."], "structure": {"cell": {"a": 5.152, "c": 10.127}, "sites": [["Zn", "4a", 0, 0, 0], ["Be", "4b", 0, 0, 0.5], ["S", "8d", 0.284, 0.25, 0.125]], "relaxed_in": "r²SCAN", "starting_structure": "a calculated one from the Alexandria database"}, "values": {"conductivity_W_per_m_K": 21, "conductivity_by_axis_W_per_m_K": {"a": 21, "b": 21, "c": 21}, "isotopically_pure_conductivity_W_per_m_K": 22, "conductivity_in_100_nm_grains_W_per_m_K": 6.8, "conductivity_by_axis_within_one_100_nm_grain_W_per_m_K": {"a": 7.0, "b": 7.0, "c": 6.5}, "frequency_below_which_heat_is_carried_in_100_nm_grains_cm-1": {"50%": 80, "90%": 227}, "percent_of_heat_by_the_lowest_three_branches_in_100_nm_grains": 75, "lattice_thermal_diffusivity_mm2_per_s": 11, "isochoric_heat_capacity_MJ_per_m3_K": 2.02, "heat_carriers": {"median_free_path_nm": 250, "median_speed_km_per_s": 3.5, "median_lifetime_ps": 72, "percent_of_heat_capacity_that_carries_half_the_heat": 0.44}, "frequency_below_which_heat_is_carried_cm-1": {"50%": 55, "90%": 99}, "percent_of_heat_by_frequency_cm-1": {"0 to 40": 36, "40 to 60": 23, "60 to 80": 19, "80 to 100": 12, "100 to 120": 2, "120 to 140": 3, "over 140": 5}, "percent_of_heat_by_branch": {"1": 35, "2": 25, "3": 32, "4": 1, "5": 2, "6": 1, "7 to 24": 5}, "modes_that_carry_the_most_heat": [{"branch": 3, "at": "q = (1/11, 0, 0)", "equivalent_wavevectors": 4, "frequency_cm-1": 37, "speed_km_per_s": 6.2, "lifetime_ps": 320, "percent_of_heat": 10.3}, {"branch": 3, "at": "q = (1/11, 0, 1/5)", "equivalent_wavevectors": 8, "frequency_cm-1": 58, "speed_km_per_s": 6.1, "lifetime_ps": 89, "percent_of_heat": 5.1}, {"branch": 3, "at": "q = (0, 0, 1/5)", "equivalent_wavevectors": 2, "frequency_cm-1": 40, "speed_km_per_s": 5.8, "lifetime_ps": 260, "percent_of_heat": 4.4}, {"branch": 1, "at": "q = (1/11, 0, 1/5)", "equivalent_wavevectors": 8, "frequency_cm-1": 27, "speed_km_per_s": 3.0, "lifetime_ps": 280, "percent_of_heat": 3.9}, {"branch": 3, "at": "q = (1/11, 1/11, 0)", "equivalent_wavevectors": 4, "frequency_cm-1": 56, "speed_km_per_s": 6.4, "lifetime_ps": 110, "percent_of_heat": 3.2}, {"branch": 1, "at": "q = (1/11, 1/11, 0)", "equivalent_wavevectors": 4, "frequency_cm-1": 26, "speed_km_per_s": 3.1, "lifetime_ps": 440, "percent_of_heat": 3.1}, {"branch": 2, "at": "q = (1/11, 0, 0)", "equivalent_wavevectors": 4, "frequency_cm-1": 25, "speed_km_per_s": 4.1, "lifetime_ps": 190, "percent_of_heat": 2.7}, {"branch": 2, "at": "q = (1/11, 1/11, 1/5)", "equivalent_wavevectors": 8, "frequency_cm-1": 37, "speed_km_per_s": 3.3, "lifetime_ps": 160, "percent_of_heat": 2.3}], "heat_capacity_weighted_anharmonic_linewidth_percent_of_frequency": 0.62, "cubic_forces_at_classical_thermal_displacements_percent_of_harmonic": 17, "four_phonon_percent_of_heat_carrying_phonons_scattering": 7, "tunnelling_percent_of_conductivity": 1}, "ground_state": {"method": "r²SCAN", "program": "dft", "energy_above_hull_meV_per_atom": 13, "magnetic_order": "none"}, "notes_on_the_results": {"notes": ["The conductivity would be 7% higher without four-phonon scattering, and 1% lower in the relaxation-time approximation.", "Our own correction for the longest sound waves, which phono3py's mesh samples poorly, gives 17% of the conductivity.", "By the fitted force constants, the lowest optical mode at Γ is 117 cm⁻¹, moving the atoms mostly perpendicular to c, with 80% of its kinetic energy on Zn and 19% on S; and the lowest mode of the waves that double the cell, at q = (1/2, 1/2, 0), is 90 cm⁻¹, with 76% of its kinetic energy on Zn and 24% on S.", "A separate calculation of its harmonic spectrum, by frozen waves, found no imaginary mode at its own wavevectors."]}, "run_times": {"this_property": ["Drawing of randomly displaced supercells: 2 s on 4 vCPUs (AMD EPYC).", "r²SCAN single point, 64 runs: from 6 s (24 atoms, 32 k-points) to 14 s (40 atoms, 24 k-points) on 16 vCPUs (AMD EPYC), summing to 9.6 min.", "r²SCAN single point, 80 runs: from 10 s (24 atoms, 16 k-points) to 31 s (40 atoms, 2×2×2 k-mesh) on 4 vCPUs, summing to 21 min.", "r²SCAN DFPT permittivity and Born charges with their ground state (8 atoms, 75 k-points, further k-points of its own for the field's response): 28 s on 4 vCPUs (Intel Xeon).", "phono3py and FourPhonon, phonon Boltzmann transport with three-phonon scattering and randomly sampled four-phonon processes, after a fit of force constants to given forces (8 atoms, 1,210 three-phonon q-points): 4.2 min on 16 vCPUs (AMD EPYC).", "Together these used 5.1 vCPU-hours."]}}